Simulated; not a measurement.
{"formula": "ScPaSe4", "space_group": "C2/m", "property": "refractive index and optical absorption", "method": {"name": "r²SCAN+rVV10 by independent particles, moved to HSE06's gap, without excitons, local fields, phonons or spin–orbit coupling", "program": "dft", "known_error": "In our tests on 54 crystals with direct gaps over 1.2 eV, it missed the refractive index measured below the gap by 3% on average, while Abbe numbers were about a quarter too high, and absorption near the edge was often only half the measured."}, "notes": ["Local fields would lower the index and the absorption most for light polarised perpendicular to its layers. In our tests on four layered semiconductors, that index less the one within the layers was 0.2 to 0.6 too high, so a large birefringence may be half the real one, and a small one many times too small or of the wrong sign. If p, d or f levels of Pa form a band edge, spin–orbit coupling mixes them, which can brighten a weak or forbidden transition, though not one that parity forbids, and can shrink the spread between polarisations. r²SCAN+rVV10 misplaces the f levels of Pa, so the transitions from or to them are unreliable.", "The onsets share the error of HSE06's gap. In our three tests on gaps that end in an empty f level, HSE06 without spin–orbit coupling lay 0 to 1.1 eV above the measured optical gap.", "Coordinates of k are in the reciprocal axes of the conventional cell.", "The remaining notes are on the crystal's structure and ground state.", "Few compounds of Pa have been made, so a missing competing phase is likelier than usual.", "The gap in r²SCAN+rVV10 is typically 20 to 30% too narrow, by our tests.", "With spin–orbit coupling a gap in r²SCAN+rVV10 is usually too narrow, so it needn't be nearer the real one than the gap without."], "caution": "Some of these results are doubtful; see the notes after them.", "structure": {"cell": {"a": 14.081, "b": 4.045, "c": 6.788, "beta": 119.09}, "sites": [["Sc", "2a", 0, 0, 0], ["Pa", "2d", 0, 0.5, 0.5], ["Se", "4i", 0.1251, 0, 0.7967], ["Se", "4i", 0.38, 0, 0.7167]], "relaxed_in": "r²SCAN+rVV10", "starting_structure": "a calculated one from the Alexandria database"}, "values": {"refractive_index_at_long_wavelengths": 2.68, "electronic_permittivity": 7.2, "refractive_index_at_589_nm": 3.03, "refractive_index_at_589_nm_by_polarisation": {"nearly perpendicular to the bc plane": 2.64, "along b": 3.16, "at 3° from c": 3.27}, "birefringence_at_long_wavelengths": 0.406, "birefringence_at_589_nm": 0.628, "abbe_number": null, "onset_of_direct_absorption_at_1_per_μm_eV": 2.28, "onset_above_band_gap_eV": 0.32, "onset_of_direct_absorption_at_10_per_μm_eV": 2.75, "direct_absorption_at_589_nm_per_μm": 0.027, "efficiency_of_an_ideal_solar_cell_0.5_μm_thick_by_direct_absorption_percent": 14.7}, "ground_state": {"method": "r²SCAN+rVV10", "program": "dft", "energy_above_hull_meV_per_atom": 22, "magnetic_order": "none"}, "notes_on_the_results": {"notes": ["Every transition is moved up by 0.80 eV, which makes the least direct gap 1.97 eV, as in HSE06. That is also its band gap, to within 0.02 eV.", "The transition across r²SCAN+rVV10's least direct gap, at the zone-boundary point k = (1, 0, −0.5), is forbidden or nearly so: its Kane energy 2|p|²/m is under 0.01 eV. The first transition at that point whose mean Kane energy is 1 eV or more lies 2.21 eV higher.", "Direct absorption that is under 1 per μm, but can still matter in a thick piece, begins at the least direct gap of 1.97 eV.", "Some polarisation reaches 1 per μm at 2.21 eV, and at 2.54 eV all of them do, a spread of 0.33 eV. The first polarisation lies along b and the last perpendicular to the bc plane, 90° apart.", "Up to 9 eV, the mean ε₂, smoothed by 0.1 eV, has peaks of 11 at 4.2 eV and 6.7 at 6.2 eV.", "Light of 589 nm lies above the direct gap, so the index there is the real part of a complex one, which we haven't tested and which can change fast with the wavelength. The mean index rises by 0.3733 from 656 to 486 nm, for an Abbe number of 5.5, which doesn't count, since the crystal absorbs at or near those wavelengths.", "Sunlight (AM1.5G) offers 15.5 mA/cm² above the band gap of 1.96 eV, of which a film 500 nm thick on a mirror, with no reflection at its front, absorbs 9.7. With only the radiative loss of a perfect absorber with that gap, a film's efficiency would be 14.7%.", "Spin–orbit coupling, which is left out, narrows the least direct gap by 0.06 eV, and may move the onsets by as much."]}, "run_times": {"this_property": ["HSE06 single point with band energies (6 atoms, 108 k-points, bands at 4 k-points): 69 s on 16 vCPUs (Intel Xeon).", "r²SCAN+rVV10 single point with independent-particle optics (6 atoms, 96 k-points, 48-point k-mesh for the optics, 92 bands, k·p interpolation between the k-points): 85 s on 4 vCPUs (Intel Xeon).", "r²SCAN+rVV10 single point with independent-particle optics (6 atoms, 96 k-points, 1 k-point for the optics, 27 empty bands): 25 s on 4 vCPUs (Intel Xeon).", "Together these used 26 vCPU-minutes."]}}